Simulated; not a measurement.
{"material": "amorphous B₆₄Al₂₂Si₁₄ oxide", "family": "silicate glasses and oxynitrides", "design": {"base": "B", "second": "Si", "second_percent": 14, "third": "Al", "third_percent": 22, "fourth": null, "fourth_percent": 0, "nitrogen": 0}, "nominal_atomic_percent": {"Al": 8.56, "B": 24.9, "O": 61.09, "Si": 5.45}, "method": "One cell of this glass, which learned potentials quenched from the melt and DFT then relaxed. One cell's values scatter about the glass's. Springs kept the hot anions from pairing. So fast a quench leaves more disorder than a real glass has, and the composition may really crystallise or unmix. VASP then calculated the cells in r²SCAN+rVV10 at one k-point, without spin. A cell counts as relaxed if no force is over 0.15 eV/Å. A learned potential proposes how the ions follow a strain or a field, and directions in which it slides are pinned. That can leave one cell's modulus a fifth too high. The moduli are Voigt's averages, an upper bound. Neighbours are counted within 1.32 times the cation's usual distance to its three nearest anions, and their means are over the cations. The mean bond length averages each kind of bond's median. The formation energy is from the elements' crystals and molecules, whose runs had their own cutoff and k-meshes, with no correction. The electrons' responses are plain r²SCAN's. The spectrum is of independent electrons on a finer mesh, with the empty bands raised by HSE06's shift. Tauc's line is fitted where α is 30,000 to 200,000 per cm, and no gap is given where it ends well below the cells' lowest transitions. The index is at 633 nm, from ε∞ in a finite field, with that spectrum's dispersion.", "check_against_measurements": {"summary": "Against measurements on dense films and bulk glasses of oxides and oxynitrides, this method's mean error, and its root-mean-square error in a change, were: density 1% low and 5% (45 cases); Young's modulus 18% low and 21% (29 cases); index 1% high and 3% (34 cases); dielectric constant κ 3% low and 37% (76 cases); Tauc gap 13% low and 23% (31 cases, and 1 with no value). Over amorphous materials of all sorts, they were 1% high and 2% for 50 bond lengths, and 1% high and 13% for 53 coordination numbers. No formation energy or thermal conductivity was compared.", "properties": {"density": {"bar": "met", "least_change_taken_as_resolved": "12%"}, "Young's modulus": {"bar": "missed, with an error in a change of 21% (23% among films), against a bar of 11% and 64% for predicting no change", "least_change_taken_as_resolved": "26%"}, "refractive index": {"bar": "missed, with an error in a change of 4.1% among films, against a bar of 3.5% and 19% for predicting no change", "least_change_taken_as_resolved": "7%"}, "dielectric constant κ": {"bar": "missed, with an error in a change of 37% (45% among films), against a bar of 15% and 90% for predicting no change", "least_change_taken_as_resolved": "57%"}, "Tauc gap": {"bar": "missed, with an error in a change of 23%, against a bar of 9% and 39% for predicting no change", "least_change_taken_as_resolved": "26%"}, "mean bond length": {"bar": "missed, with an error in a change of 2.7% among films, against a bar of 2% and 22% for predicting no change", "least_change_taken_as_resolved": "4%"}, "mean coordination number": {"bar": "missed, with an error in a change of 13% (15% among films), against a bar of 10% and 69% for predicting no change", "least_change_taken_as_resolved": "17%"}}}, "atoms_in_the_cell": {"Al": 9, "B": 25, "O": 61, "Si": 5}, "density_g_per_cm3": 2.085, "youngs_modulus_gpa": 42.296, "mean_coordination": 3.359, "mean_bond_length_angstrom": 1.507, "formation_energy_ev_per_atom": -2.723, "static_dielectric_constant": 4.018, "refractive_index": 1.491, "tauc_gap_ev": 7.574, "bulk_modulus_gpa": 27.084, "shear_modulus_gpa": 17.058, "electronic_dielectric_constant": 2.197, "hse06_gap_between_levels_at_gamma_ev": 6.936, "failures": [], "structure_from_the_learned_potential": {"cubic_cell_side_angstrom": 10.877, "positions_angstrom": {"Al": [[1.024, 10.127, 9.077], [1.775, 0.184, 6.211], [6.085, 10.765, 9.901], [0.365, 2.509, 5.371], [0.868, 5.474, 4.228], [0.691, 2.535, 2.816], [0.339, 5.173, 10.645], [7.168, 5.301, 3.747], [5.404, 2.112, 7.918]], "B": [[5.685, 10.265, 7.122], [7.48, 0.129, 3.147], [0.199, 10.874, 3.956], [4.48, 1.913, 10.403], [4.365, 7.998, 3.484], [3.929, 7.976, 0.952], [5.406, 8.374, 8.727], [7.964, 1.191, 0.884], [2.994, 3.876, 10.49], [2.775, 8.776, 7.047], [7.51, 7.289, 4.777], [8.767, 10.388, 7.675], [10.698, 9.061, 2.204], [1.471, 7.342, 8.452], [10.46, 5.825, 7.992], [8.823, 5.301, 1.528], [8.17, 9.711, 5.266], [0.811, 6.877, 1.799], [9.561, 3.061, 0.894], [9.28, 8.875, 9.476], [9.136, 7.761, 0.72], [10.392, 1.151, 7.569], [9.423, 5.994, 5.721], [3.264, 2.387, 6.234], [3.037, 0.926, 2.955]], "O": [[3.885, 4.68, 9.777], [4.815, 7.121, 8.807], [3.743, 1.879, 7.384], [1.977, 1.912, 5.852], [1.917, 8.708, 8.221], [7.367, 0.366, 0.015], [3.434, 2.603, 10.863], [3.971, 6.725, 0.431], [6.723, 7.037, 3.728], [4.723, 8.97, 4.371], [10.797, 10.304, 2.768], [10.58, 5.046, 9.052], [8.737, 6.632, 1.393], [1.756, 4.216, 10.832], [0.716, 0.366, 7.688], [3.808, 6.866, 3.978], [5.794, 9.059, 9.808], [3.106, 7.611, 6.511], [10.647, 2.499, 1.403], [6.057, 3.34, 6.925], [10.525, 9.333, 9.645], [9.336, 0.627, 8.258], [3.343, 8.959, 0.19], [8.752, 7.918, 10.297], [3.889, 3.226, 5.401], [8.231, 10.289, 4.04], [2.254, 6.55, 9.189], [4.499, 0.492, 10.682], [3.714, 0.574, 4.124], [3.05, 10.018, 6.656], [4.444, 8.285, 2.159], [9.662, 4.506, 0.681], [5.657, 10.802, 5.864], [0.311, 7.027, 7.868], [8.459, 2.421, 0.467], [6.112, 4.14, 4.373], [0.439, 6.752, 0.496], [8.117, 0.863, 2.209], [8.545, 10.485, 6.329], [2.13, 5.506, 5.398], [10.348, 6.305, 4.832], [1.94, 0.057, 10.263], [6.113, 0.144, 3.255], [7.874, 8.399, 5.46], [1.129, 5.808, 2.553], [10.822, 1.376, 4.033], [0.811, 8.146, 2.383], [8.168, 4.657, 2.501], [8.481, 9.287, 8.411], [5.514, 2.294, 9.652], [0.43, 3.745, 4.149], [3.067, 0.011, 1.932], [8.065, 6.05, 5.258], [2.328, 2.047, 2.872], [0.775, 10.295, 5.026], [9.578, 5.538, 6.986], [10.337, 2.225, 6.79], [9.588, 8.832, 1.446], [4.718, 5.567, 6.119], [5.977, 0.34, 8.119], [5.504, 8.952, 7.442]], "Si": [[3.458, 6.374, 5.497], [3.783, 6.299, 9.749], [5.04, 10.536, 4.375], [3.117, 10.547, 0.376], [5.266, 4.069, 5.726]]}}, "structure_relaxed_by_dft": {"cubic_cell_side_angstrom": 10.908, "positions_angstrom": {"Al": [[1.006, 10.147, 9.126], [1.743, 0.171, 6.264], [6.11, 10.787, 9.926], [0.376, 2.516, 5.387], [0.881, 5.485, 4.23], [0.716, 2.544, 2.833], [0.329, 5.18, 10.675], [7.17, 5.312, 3.743], [5.45, 2.097, 7.903]], "B": [[5.695, 10.289, 7.149], [7.526, 0.129, 3.174], [0.206, 10.899, 3.985], [4.483, 1.929, 10.375], [4.384, 8.032, 3.503], [3.928, 8.004, 0.957], [5.417, 8.393, 8.759], [7.997, 1.183, 0.892], [2.983, 3.886, 10.494], [2.779, 8.809, 7.075], [7.538, 7.299, 4.774], [8.759, 10.425, 7.716], [10.775, 9.084, 2.213], [1.469, 7.38, 8.473], [10.482, 5.862, 8.011], [8.854, 5.311, 1.541], [8.207, 9.72, 5.288], [0.846, 6.892, 1.788], [9.603, 3.066, 0.907], [9.272, 8.914, 9.531], [9.155, 7.792, 0.756], [10.408, 1.157, 7.603], [9.453, 6.001, 5.717], [3.273, 2.369, 6.252], [3.076, 0.943, 2.953]], "O": [[3.875, 4.703, 9.795], [4.829, 7.139, 8.847], [3.783, 1.852, 7.387], [1.977, 1.895, 5.889], [1.911, 8.751, 8.254], [7.373, 0.375, 0.022], [3.431, 2.607, 10.851], [3.935, 6.752, 0.425], [6.734, 7.055, 3.732], [4.78, 9.012, 4.368], [10.877, 10.325, 2.789], [10.592, 5.092, 9.081], [8.801, 6.646, 1.418], [1.741, 4.216, 10.837], [0.702, 0.36, 7.744], [3.811, 6.917, 4.025], [5.816, 9.085, 9.832], [3.118, 7.631, 6.564], [10.692, 2.522, 1.427], [6.071, 3.324, 6.885], [10.534, 9.343, 9.657], [9.34, 0.636, 8.28], [3.371, 9.004, 0.191], [8.75, 7.965, 10.369], [3.869, 3.235, 5.419], [8.269, 10.305, 4.064], [2.26, 6.584, 9.197], [4.504, 0.496, 10.647], [3.737, 0.576, 4.13], [3.042, 10.046, 6.661], [4.441, 8.292, 2.169], [9.697, 4.517, 0.694], [5.659, 10.837, 5.896], [0.312, 7.058, 7.879], [8.506, 2.414, 0.478], [6.077, 4.178, 4.352], [0.476, 6.759, 0.485], [8.161, 0.844, 2.215], [8.546, 10.492, 6.368], [2.12, 5.549, 5.42], [10.384, 6.305, 4.829], [1.923, 0.047, 10.315], [6.16, 0.18, 3.305], [7.921, 8.399, 5.463], [1.139, 5.823, 2.56], [10.89, 1.38, 4.045], [0.871, 8.174, 2.361], [8.183, 4.666, 2.505], [8.453, 9.345, 8.484], [5.516, 2.32, 9.632], [0.455, 3.754, 4.167], [3.141, 0.043, 1.914], [8.097, 6.043, 5.233], [2.348, 2.052, 2.869], [0.722, 10.323, 5.091], [9.598, 5.58, 6.997], [10.377, 2.224, 6.808], [9.653, 8.848, 1.476], [4.706, 5.572, 6.147], [6.016, 0.331, 8.143], [5.488, 8.979, 7.469]], "Si": [[3.456, 6.404, 5.534], [3.778, 6.323, 9.771], [5.067, 10.583, 4.394], [3.141, 10.592, 0.363], [5.254, 4.079, 5.719]]}}, "run_times": ["melt and quench on the learned potential PET-MAD-S 1.6 (with VASP's single points, to correct its pressure), 6 runs (98 to 103 atoms): 4,756 to 6,891 s each on 4 vCPUs (AMD EPYC, Intel Xeon).", "r²SCAN+rVV10 relaxation in VASP, 6 runs (98 to 103 atoms): 210 to 580 s each on 16 vCPUs (AMD EPYC, Intel Xeon).", "r²SCAN response to a field in VASP, 4 runs (98 to 103 atoms): 893 to 1,257 s each on 16 vCPUs (AMD EPYC).", "r²SCAN response to a field in VASP (again, by damped steps, as the Born charges had missed their sum rule), 4 runs (98 to 103 atoms): 1,496 to 2,703 s each on 16 vCPUs (AMD EPYC).", "r²SCAN+rVV10 force constants in VASP, 4 runs (98 to 103 atoms): 477 to 602 s each on 16 vCPUs (AMD EPYC, Intel Xeon).", "r²SCAN+rVV10 elastic constants in VASP, 6 runs (98 to 103 atoms): 676 to 1,210 s each on 16 vCPUs (AMD EPYC, Intel Xeon).", "HSE06 levels in VASP, 4 runs (98 to 103 atoms): 87 to 182 s each on 16 vCPUs (AMD EPYC).", "r²SCAN optical spectrum in VASP, 4 runs (98 to 103 atoms): 305 to 606 s each on 16 vCPUs (AMD EPYC, Intel Xeon)."]}